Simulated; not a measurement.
{"formula": "TiTeSe4", "space_group": "C2/m", "property": "infrared spectrum", "method": {"name": "r²SCAN+rVV10, from the harmonic vibrations at Γ and the Born charges, with the response to a field in r²SCAN", "program": "dft", "known_error": "In our tests of r²SCAN on 200 measured infrared and Raman lines of 41 crystals, half of the frequencies were within 1.6% and nine in ten within 7%, soft ones worst, but no intensity was compared with a measurement."}, "notes": ["By symmetry, the optical modes are 4Ag + 2Bg, seen in Raman spectra alone; and 3Au + 6Bu, seen in infrared spectra alone.", "Only a few kinds of bond are examined in naming a mode's motion, so it may also stretch others.", "The lines are at their harmonic, transverse frequencies. Stability away from Γ wasn't calculated. Intensities are areas, averaged over directions and for a mole of the formula as it's written. A relative one has the largest as 100, and is null where symmetry forbids the line. Brackets give the direction of the field that is absorbed. Only the main shares of the kinetic energy are given.", "The values leave out spin–orbit coupling."], "caution": "Some of these results are doubtful; see the notes after them.", "structure": {"cell": {"a": 12.516, "b": 3.731, "c": 6.668, "beta": 99.5}, "sites": [["Ti", "2a", 0, 0, 0], ["Te", "2d", 0, 0.5, 0.5], ["Se", "4i", 0.1273, 0, 0.3449], ["Se", "4i", 0.3795, 0, 0.1154]], "relaxed_in": "r²SCAN+rVV10", "starting_structure": "a calculated one from the Open Quantum Materials Database"}, "values": {"infrared_active_lines": 9, "strongest_line_cm-1": null}, "ground_state": {"method": "r²SCAN+rVV10", "program": "dft", "energy_above_hull_meV_per_atom": 32, "magnetic_order": "none"}, "notes_on_the_results": {"notes": ["In r²SCAN+rVV10 the least direct gap is only 0.29 eV, under our limit of 0.3 eV, below which the response to a field may not be converged. So the spectrum's numbers are only as calculated, and none but the number of lines counts as a value.", "The Born charges, as means over directions and each element's atoms, are 6.93 for Ti, 6.66 for Te and −3.40 for Se. A line's dipole needn't follow from the mean Born charges, since their principal values run from 1.25 to 10.51 for Ti, from 1.28 to 9.95 for Te and from −5.18 to −0.47 for Se.", "The highest longitudinal wave lies at 280 cm⁻¹.", "The remaining notes are on the crystal's structure and ground state.", "The crystal's relaxation began in space group P-1 with 6 atoms in the primitive cell, and ended within 0.03 Å of the higher symmetry of space group C2/m.", "Another structure of this formula, one built by analogy in space group P2/m, lies 6 meV per atom below the crystal.", "In r²SCAN+rVV10, a gap as narrow as this crystal's is often half the real one, or less."]}, "run_times": {"this_property": ["r²SCAN+rVV10 finite-difference Γ-point phonons with their ground state, 2 runs (6 atoms): 52 s (270 k-points) and 6.0 min (1,024 k-points) on 16 vCPUs.", "r²SCAN DFPT permittivity and Born charges with their ground state (6 atoms, 270 k-points, 2,080-point k-mesh for the density and further k-points of its own for the field's response): 2.9 min on 16 vCPUs (AMD EPYC).", "Together these used 2.6 vCPU-hours."]}}